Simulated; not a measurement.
{"formula": "LiLa2SbO6", "space_group": "P2_1/c", "property": "band gap", "method": {"name": "HSE06, without phonons or spin–orbit coupling, but for the values that name the coupling", "program": "dft"}, "notes": ["The change that spin–orbit coupling makes to the gap is from HSE06 made self-consistent with it.", "Coordinates of k are in the reciprocal axes of the conventional cell."], "structure": {"cell": {"a": 5.625, "b": 5.734, "c": 9.744, "beta": 125.01}, "sites": [["Li", "2a", 0, 0, 0], ["La", "4e", 0.2383, 0.0452, 0.749], ["Sb", "2d", 0.5, 0, 0.5], ["O", "4e", 0.1725, 0.1969, 0.4549], ["O", "4e", 0.2566, 0.718, 0.4507], ["O", "4e", 0.349, 0.0264, 0.2598]], "relaxed_in": "r²SCAN", "starting_structure": "a measured one from the Crystallography Open Database"}, "values": {"band_gap_eV": 6.0, "gap_type": "indirect", "valence_top_at": "zone-boundary point k = (0.5, 0, 0)", "conduction_bottom_at": "Γ", "least_direct_gap_eV": 6.3, "least_direct_gap_at": "Γ", "band_gap_with_spin_orbit_eV": 6.0, "least_direct_gap_with_spin_orbit_eV": 6.26}, "ground_state": {"method": "r²SCAN", "program": "dft", "energy_above_hull_meV_per_atom": 0, "band_gap_eV": 4.93, "band_gap_with_spin_orbit_eV": 4.93, "magnetic_order": "none"}, "notes_on_the_results": {"on_the_method": {"known_error": "In our tests on crystals other than halides to which it gave 4 to 6 eV, HSE06 missed 14 measured band gaps by 0.4 eV on average, nearly always too narrow, and 28 edges of absorption by as much, either way."}}, "run_times": {"this_property": ["HSE06 single point with band energies, 2 runs (20 atoms): 19 s (18 k-points, bands at 1 k-point) and 71 s (24 k-points, bands at 7 k-points) on 16 vCPUs (AMD EPYC).", "HSE06+SOC single point with band energies (20 atoms, 18 k-points, bands at 1 k-point): 2.0 min on 16 vCPUs (AMD EPYC).", "Together these used 56 vCPU-minutes."]}}